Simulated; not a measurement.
{"formula": "Cs5BiMo4O16", "space_group": "C2/c", "property": "point defect", "of": {"defect": "Pb on Bi's site"}, "method": {"name": "DD-RSH-CAM supercell at one k-point, with the atoms held where r²SCAN left them after a search in PBEsol, and corrected for its size", "program": "VASP 6.6.1, with our DFT code for the band gap and the permittivities, and pydefect 0.10.1 for the correction", "known_error": "Four deep acceptors' levels were 0.4 to 1.2 eV deeper than measured."}, "notes": ["Charges from +1 to −1 were calculated, in a supercell of 104 atoms whose images lie 11.0 Å apart. There, at one mean-value k-point, away from Γ, VASP relaxed nine defect structures with PBEsol, and then, with r²SCAN, the best at each charge that the defect held. A relaxation stops, often at its first step in the second functional, once it is predicted to gain under 4 meV more in the first or 8 meV in the second, and that gain is counted. One that runs out of steps may have up to 50 meV left. The size correction (after Kumagai and Oba) uses a static permittivity of 7.6 to 14.1 by axis.", "Spin–orbit coupling is left out, and could move a level in the 6p shell of Pb by half an eV or more, though hardly one in its 6s shell.", "Only the nearest neighbours are listed, so longer bonds may be left out.", "The remaining notes are on the crystal's structure and ground state.", "With spin–orbit coupling a gap in r²SCAN is usually too narrow, so it needn't be nearer the real one than the gap without."], "caution": "Some of these results are doubtful; see the notes after them.", "structure": {"cell": {"a": 8.393, "b": 25.449, "c": 10.475, "beta": 109.98}, "sites": [["Cs", "4e", 0, 0.0606, 0.25], ["Cs", "8f", 0.1106, 0.4405, 0.9434], ["Cs", "8f", 0.121, 0.1879, 0.948], ["Bi", "4e", 0, 0.3043, 0.25], ["Mo", "8f", 0.2094, 0.3122, 0.6386], ["Mo", "8f", 0.2247, 0.0725, 0.6468], ["O", "8f", 0.0027, 0.0753, 0.5799], ["O", "8f", 0.0268, 0.31, 0.4829], ["O", "8f", 0.1084, 0.1792, 0.4024], ["O", "8f", 0.1918, 0.363, 0.7453], ["O", "8f", 0.1893, 0.3658, 0.2648], ["O", "8f", 0.1996, 0.4388, 0.4862], ["O", "8f", 0.2119, 0.4809, 0.2419], ["O", "8f", 0.2284, 0.2511, 0.727]], "relaxed_in": "r²SCAN", "starting_structure": "a calculated one from the Materials Project"}, "values": {"host_band_gap_eV": 6.64, "stable_charges": null, "transition_levels": [{"charges": "+1/-1", "above_valence_band_eV": null, "below_conduction_band_eV": null}]}, "ground_state": {"method": "r²SCAN", "program": "our DFT code", "energy_above_hull_meV_per_atom": 0, "magnetic_order": "none"}, "notes_on_the_results": {"notes": ["VASP then ran DD-RSH-CAM on four of the defect's structures and on the perfect cell, with the atoms held. Those are the states that were stable in r²SCAN or might become so, and the hybrid hasn't tested any other charge. The valence-band top is the perfect cell's highest level, moved by r²SCAN's step from its k-point to the true top, and the gap of 6.6 eV is DD-RSH-CAM's by our DFT code. These values leave out spin–orbit coupling, which narrows the ground state's gap by 0.45 eV. DD-RSH-CAM's share of exact exchange falls from 100% at short range to 32% at long range, which is the inverse of the crystal's electronic permittivity, and is half way between at 0.4 Å. Where a band edge is made of d levels whose shell isn't full, DD-RSH-CAM's gap can be far too wide: by 1 to 3 eV in the monoxides from MnO to NiO (Liu et al., 2020, J. Phys.: Condens. Matter 32, 015502). In our tests it is 0.7 eV too wide in TiO₂, whose shell is empty, and in LiCoO₂, whose cobalt has no moment, it is 6.5 eV where HSE06 gives 4.2.", "The study in r²SCAN has these doubts. At a charge of +1, but for the move of the valence-band top to HSE06's, holes are bound hardly more deeply than in the perfect crystal, if at all, and may lie on the host. So that charge isn't counted. Whether a charge more positive than −1 is stable isn't known, since that turns on an energy that this method can't give. The hybrid ran only on its structures, so a level beside a charge of +1 isn't settled here either.", "As the Fermi level rises through the gap, the defect's charge seems to go from +1 to −1. (+1/−1) isn't settled, and came out 2.78 eV above the valence-band top and 3.86 eV below the conduction-band bottom. It takes more than one electron at once (negative U), and there the charge 0 lies 0.56 eV higher.", "Counting from the valence-band top, the study from r²SCAN's energies, in HSE06's gap of 4.9 eV, has (+1/−1) at 1.54 eV. That puts (+1/−1) 3.33 eV below HSE06's conduction-band bottom. Not all of that study's levels are settled.", "At a charge of −1, it has 6 O at 2.38 to 2.81 Å, where Bi had 6 O at 2.20 to 2.62 Å. At a charge of +1, it has 6 O at 2.16 to 2.21 Å, where Bi had 6 O at 2.20 to 2.62 Å.", "At a charge of +1, DD-RSH-CAM leaves a force of 0.8 eV/Å, net of any in the perfect cell, on an atom, so that state might gain up to some tenths of an eV by relaxing.", "The remaining notes are on the crystal's structure and ground state.", "The ground state's band edges weren't searched for again with spin–orbit coupling, so its gap with that may be too wide.", "Without spin–orbit coupling, a wide gap in r²SCAN of an oxide of Bi is typically within about 10% of the measured edge of absorption."]}, "run_times": {"this_property": ["Our DFT code, r²SCAN DFPT permittivity and Born charges with their ground state (52 atoms, 10 k-points, further k-points of its own for the field's response): 2.2 min on 16 vCPUs (Intel Xeon).", "Our DFT code, RPA@r²SCAN dielectric matrix at one q-point with its ground state (52 atoms, 1 k-point, 4,386 empty bands, 100 eV screening cutoff): 9.1 min on 16 vCPUs (Intel Xeon).", "Our DFT code, DD-RSH-CAM single point (52 atoms, 6 k-points): 6.8 min on 32 vCPUs (Intel Xeon).", "Our DFT code, DD-RSH-CAM's screened stand-in single point with band energies (52 atoms, 6 k-points, bands at 1 k-point): 6.4 min on 32 vCPUs (Intel Xeon).", "Our DFT code, r²SCAN single point (52 atoms, 10 k-points): 12 s on 16 vCPUs (AMD EPYC).", "Our DFT code, HSE06 single point with band energies (52 atoms, 6 k-points, bands at 1 k-point): 6.3 min on 32 vCPUs (Intel Xeon).", "Our DFT code, r²SCAN single point with band energies (52 atoms, 20 k-points, bands at 4 k-points): 53 s on 16 vCPUs (Intel Xeon).", "Our DFT code, r²SCAN DFPT Γ-point phonons, permittivity and Born charges with their ground state (52 atoms, 10 k-points, further k-points of its own for the field's response): 4.5 min on 16 vCPUs (AMD EPYC).", "pydefect, finite-size charge corrections, 16 runs: 2 to 4 s each on 4 vCPUs, summing to 39 s.", "Its runs, timed or not, include those on the perfect crystal, and the semilocal search for the defect's structures."]}}